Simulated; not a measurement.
{"material": "amorphous Hf₀.₉Sc₀.₁O₁.₉₅ on GaN", "family": "amorphous insulators on GaN and silicon carbide", "design": {"channel": "GaN", "host": "Hf", "guest": "Sc", "share": 0.1, "nitrogen": 0}, "what": "one cell of amorphous Hf₀.₉Sc₀.₁O₁.₉₅", "formula": "Hf32Sc4O70", "method": "Quenched from the melt with the learned potential PET-MAD, which also gave the vibrations, and relaxed with its cell in r²SCAN (our DFT code). The gap with vibrations is from one snapshot, so its difference from the gap at rest is noisy. A gap is at Γ. It passes over one filled level for every 20 anions, and up to as many empty ones that are spread over fewer than ten atoms. The optical permittivity is from r²SCAN in VASP.", "check_against_measurements": {"summary": "Barriers for holes were compared with 18 photoemission values from three groups, mostly of simple oxides on GaN. A change of insulator within one group's values was 0.63 eV off, against 1.03 eV for predicting no change, but among the metal oxides alone it was hardly better than predicting no change. Barriers for electrons failed the same check (1.6 eV off, no better than no change), and oxynitrides, the interface's own dipole and the other properties are unchecked.", "properties": {"barrier for holes": {"bar": "missed, with an error in a change of 0.63 eV, where 0.5 was allowed and predicting no change gives 1.03", "least_change_taken_as_resolved": "0.65 eV"}}, "failed": {"barrier for electrons": "an error in a change of 1.63 eV, against a bar of 0.50 and 1.60 for predicting no change"}}, "known_limit": "Against 12 measured cases on GaN and SiC, ten of this method's conduction edges were within about 0.8 eV, as often high as low. MgO's was about 3 eV too low, and that of an oxide of Al and Ti 1.5 eV too high. So a change in the barrier for electrons between insulators was no better than predicting none.", "caveats": ["By our own rule, a cell is partly crystallised if its cations' strongest Bragg peak is over half a perfect crystal's. Glassy ones have 0.15 to 0.4 of it, and some lie between.", "The hybrid's gaps of these glasses can miss those of real films by about 2 eV either way. Silica's is 9.9 eV against a measured 8.9 (Afanas'ev and Stesmans, 2000), and MgO's barriers on GaN are 2.3 eV for holes and 0.1 for electrons, against a measured 1.2 and 2.8 (Supardan and colleagues, 2019)."], "quench_ps": 13.8, "partly_crystallised": false, "density_g_cm3": 8.14, "optical_permittivity_zz": 3.885, "gap_ev": {"r2scan": 4.437, "hse06": 5.516, "dielectric_dependent_pbe0": 6.347, "dielectric_dependent_pbe0_with_vibrations": 5.912}, "cations": {"Hf": {"anions_around": 6.188, "median_bond_angstrom": 2.097}, "Sc": {"anions_around": 6.0, "median_bond_angstrom": 2.133}}, "largest_force_left_ev_angstrom": 0.046, "structure_from_learned_potential": {"lattice_angstrom": [[11.265, 0.0, 0.0], [0.0, 11.265, 0.0], [0.0, 0.0, 11.265]], "sites_fractional": [["O", 0.1221, 0.2028, 0.2932], ["O", 0.9022, 0.5062, 0.603], ["O", 0.4229, 0.855, 0.0325], ["O", 0.1512, 0.8962, 0.6725], ["O", 0.1936, 0.0255, 0.1147], ["O", 0.6271, 0.7506, 0.4545], ["Sc", 0.7222, 0.083, 0.5367], ["Sc", 0.5426, 0.8417, 0.5934], ["Hf", 0.1183, 0.0748, 0.7235], ["O", 0.9696, 0.275, 0.5074], ["Hf", 0.0342, 0.89, 0.5224], ["O", 0.6354, 0.755, 0.0429], ["O", 0.0796, 0.8109, 0.2019], ["Hf", 0.4807, 0.2719, 0.5414], ["Hf", 0.8426, 0.0883, 0.862], ["O", 0.1043, 0.0697, 0.5285], ["Hf", 0.3712, 0.4564, 0.9334], ["O", 0.6237, 0.0292, 0.0951], ["O", 0.8022, 0.6639, 0.3178], ["O", 0.3257, 0.0377, 0.3163], ["Hf", 0.2346, 0.8952, 0.236], ["Hf", 0.7758, 0.8327, 0.4037], ["Hf", 0.7267, 0.6453, 0.1623], ["O", 0.3902, 0.8843, 0.5351], ["O", 0.6864, 0.2477, 0.1757], ["O", 0.9397, 0.9884, 0.0031], ["Hf", 0.9331, 0.8653, 0.1286], ["O", 0.3907, 0.4932, 0.7577], ["O", 0.5238, 0.8999, 0.7844], ["O", 0.9884, 0.4252, 0.0332], ["Hf", 0.0524, 0.6012, 0.9912], ["O", 0.5022, 0.2415, 0.7217], ["O", 0.1568, 0.0796, 0.8946], ["O", 0.1132, 0.5662, 0.1623], ["Sc", 0.746, 0.0531, 0.2376], ["O", 0.2901, 0.2884, 0.8945], ["Hf", 0.1016, 0.7493, 0.762], ["O", 0.3276, 0.1973, 0.4792], ["O", 0.4979, 0.2729, 0.3463], ["Hf", 0.8414, 0.5332, 0.7601], ["O", 0.8029, 0.1774, 0.3665], ["O", 0.2461, 0.3922, 0.2739], ["O", 0.9525, 0.7816, 0.4095], ["Hf", 0.1026, 0.3316, 0.8947], ["Hf", 0.8129, 0.8275, 0.7436], ["Hf", 0.6534, 0.3057, 0.8034], ["Hf", 0.2899, 0.1391, 0.9942], ["O", 0.4906, 0.6635, 0.6123], ["O", 0.6624, 0.4609, 0.7191], ["O", 0.7326, 0.8921, 0.6029], ["Hf", 0.4583, 0.69, 0.0903], ["O", 0.6552, 0.2536, 0.5185], ["Hf", 0.5742, 0.9087, 0.967], ["Hf", 0.0404, 0.3926, 0.6137], ["O", 0.3951, 0.203, 0.1333], ["O", 0.2034, 0.6486, 0.6755], ["O", 0.3729, 0.5952, 0.4146], ["O", 0.1418, 0.6238, 0.3828], ["O", 0.5467, 0.0538, 0.5876], ["O", 0.7454, 0.4809, 0.1143], ["O", 0.957, 0.7796, 0.6482], ["O", 0.671, 0.4761, 0.385], ["Hf", 0.5505, 0.593, 0.4289], ["Hf", 0.5604, 0.1975, 0.0584], ["O", 0.4859, 0.6055, 0.9299], ["O", 0.7174, 0.2025, 0.9536], ["O", 0.1538, 0.2564, 0.0656], ["O", 0.4739, 0.4421, 0.5351], ["O", 0.5307, 0.3412, 0.9471], ["O", 0.7971, 0.4021, 0.8796], ["Hf", 0.2697, 0.576, 0.2712], ["Sc", 0.5508, 0.5921, 0.7621], ["O", 0.9407, 0.6702, 0.8462], ["O", 0.7806, 0.8671, 0.2182], ["O", 0.2023, 0.4277, 0.5627], ["O", 0.9462, 0.0276, 0.2297], ["O", 0.3614, 0.5349, 0.105], ["O", 0.7188, 0.6817, 0.7576], ["Hf", 0.9821, 0.1462, 0.3976], ["O", 0.5583, 0.6395, 0.2375], ["O", 0.955, 0.2111, 0.9422], ["Hf", 0.9919, 0.6359, 0.2977], ["O", 0.2993, 0.0751, 0.6812], ["Hf", 0.2874, 0.0131, 0.4948], ["O", 0.8955, 0.995, 0.4762], ["O", 0.9102, 0.6832, 0.1026], ["O", 0.3246, 0.7444, 0.2143], ["O", 0.6775, 0.9871, 0.3827], ["O", 0.7486, 0.1655, 0.7284], ["Hf", 0.3232, 0.5474, 0.5957], ["Hf", 0.0328, 0.1198, 0.0933], ["Hf", 0.3182, 0.2255, 0.3008], ["Hf", 0.072, 0.3759, 0.2034], ["O", 0.7474, 0.9332, 0.8766], ["Hf", 0.8232, 0.3394, 0.0471], ["O", 0.4608, 0.0876, 0.9291], ["O", 0.9475, 0.0043, 0.7456], ["O", 0.143, 0.7396, 0.9335], ["O", 0.0113, 0.451, 0.792], ["O", 0.1906, 0.4908, 0.9349], ["O", 0.9637, 0.4611, 0.3077], ["Hf", 0.4609, 0.064, 0.7404], ["O", 0.0892, 0.2512, 0.7277], ["Hf", 0.6753, 0.3106, 0.3497], ["O", 0.9325, 0.2535, 0.1709], ["O", 0.1752, 0.8926, 0.4066]]}, "structure_after_r2scan": {"lattice_angstrom": [[11.322, 0.289, 0.146], [0.289, 11.344, -0.149], [0.146, -0.149, 11.147]], "sites_fractional": [["O", 0.1257, 0.21, 0.3024], ["O", 0.9007, 0.5074, 0.6116], ["O", 0.4259, 0.8573, 0.0335], ["O", 0.1535, 0.8992, 0.6801], ["O", 0.1953, 0.0189, 0.109], ["O", 0.6221, 0.7517, 0.446], ["Sc", 0.7248, 0.0805, 0.5389], ["Sc", 0.5429, 0.8403, 0.5906], ["Hf", 0.1259, 0.0834, 0.7225], ["O", 0.9721, 0.281, 0.5152], ["Hf", 0.0324, 0.8997, 0.5294], ["O", 0.6376, 0.7536, 0.0369], ["O", 0.0807, 0.8075, 0.2102], ["Hf", 0.4726, 0.2781, 0.5444], ["Hf", 0.8453, 0.0832, 0.8605], ["O", 0.1106, 0.0743, 0.5319], ["Hf", 0.3714, 0.4541, 0.9296], ["O", 0.6306, 0.0305, 0.0974], ["O", 0.8041, 0.6627, 0.3179], ["O", 0.3214, 0.0361, 0.3122], ["Hf", 0.2318, 0.8935, 0.2358], ["Hf", 0.7745, 0.8266, 0.4027], ["Hf", 0.7328, 0.6521, 0.1583], ["O", 0.3947, 0.88, 0.5217], ["O", 0.6856, 0.2604, 0.1726], ["O", 0.9409, 0.9903, 0.9942], ["Hf", 0.9558, 0.8509, 0.1042], ["O", 0.3819, 0.4955, 0.7532], ["O", 0.5319, 0.8989, 0.7846], ["O", 0.9867, 0.4215, 0.0385], ["Hf", 0.0366, 0.5856, 0.9793], ["O", 0.4999, 0.2408, 0.7221], ["O", 0.1558, 0.0961, 0.8982], ["O", 0.1117, 0.5616, 0.1589], ["Sc", 0.7627, 0.0429, 0.2323], ["O", 0.296, 0.2845, 0.9008], ["Hf", 0.0918, 0.7668, 0.7735], ["O", 0.3287, 0.1953, 0.4848], ["O", 0.4941, 0.2735, 0.3483], ["Hf", 0.8278, 0.5265, 0.7669], ["O", 0.8046, 0.1789, 0.3624], ["O", 0.2474, 0.3923, 0.2722], ["O", 0.9499, 0.7847, 0.4232], ["Hf", 0.1077, 0.3265, 0.9006], ["Hf", 0.8003, 0.8081, 0.7443], ["Hf", 0.6517, 0.2998, 0.8038], ["Hf", 0.295, 0.1362, 0.9995], ["O", 0.482, 0.6656, 0.6052], ["O", 0.6592, 0.4512, 0.7188], ["O", 0.7393, 0.8787, 0.5938], ["Hf", 0.4621, 0.6889, 0.086], ["O", 0.6463, 0.2477, 0.5208], ["Hf", 0.5759, 0.9101, 0.9687], ["Hf", 0.0442, 0.3976, 0.6186], ["O", 0.3948, 0.1985, 0.1371], ["O", 0.1965, 0.6526, 0.6976], ["O", 0.3703, 0.5919, 0.4068], ["O", 0.1432, 0.6286, 0.385], ["O", 0.5521, 0.0412, 0.5871], ["O", 0.7518, 0.4894, 0.1043], ["O", 0.9598, 0.7931, 0.6589], ["O", 0.6676, 0.4735, 0.3851], ["Hf", 0.5455, 0.5978, 0.422], ["Hf", 0.5631, 0.1981, 0.0636], ["O", 0.4837, 0.6025, 0.9231], ["O", 0.7178, 0.1989, 0.953], ["O", 0.1542, 0.253, 0.07], ["O", 0.4683, 0.4461, 0.5372], ["O", 0.5286, 0.3378, 0.9488], ["O", 0.7947, 0.3896, 0.8767], ["Hf", 0.2673, 0.5734, 0.2635], ["Sc", 0.5405, 0.5853, 0.7506], ["O", 0.9148, 0.6726, 0.8426], ["O", 0.8025, 0.8612, 0.2071], ["O", 0.2007, 0.4373, 0.5599], ["O", 0.9564, 0.0267, 0.2214], ["O", 0.3671, 0.5341, 0.1004], ["O", 0.7022, 0.6723, 0.7477], ["Hf", 0.9818, 0.1537, 0.399], ["O", 0.5615, 0.6418, 0.2323], ["O", 0.9523, 0.2122, 0.9408], ["Hf", 0.9946, 0.64, 0.3012], ["O", 0.3076, 0.0678, 0.6834], ["Hf", 0.2905, 0.0121, 0.4912], ["O", 0.9017, 0.0124, 0.4835], ["O", 0.9133, 0.6741, 0.1019], ["O", 0.3233, 0.7413, 0.2095], ["O", 0.6887, 0.9861, 0.3782], ["O", 0.7412, 0.1524, 0.7256], ["Hf", 0.3153, 0.5564, 0.5909], ["Hf", 0.0341, 0.1167, 0.086], ["Hf", 0.3155, 0.2253, 0.3066], ["Hf", 0.0729, 0.376, 0.2083], ["O", 0.7529, 0.9291, 0.8724], ["Hf", 0.8234, 0.335, 0.0484], ["O", 0.4696, 0.0864, 0.932], ["O", 0.9599, 0.0281, 0.7349], ["O", 0.0869, 0.7591, 0.9573], ["O", 0.0089, 0.4603, 0.81], ["O", 0.1905, 0.488, 0.9361], ["O", 0.9713, 0.4683, 0.3206], ["Hf", 0.4679, 0.0658, 0.7409], ["O", 0.1022, 0.2622, 0.7275], ["Hf", 0.6696, 0.3076, 0.3531], ["O", 0.9357, 0.2552, 0.1748], ["O", 0.1752, 0.894, 0.4093]]}, "run_times": ["r²SCAN and HSE06 on the channel's crystal in our DFT code (4 atoms): 11 s on 16 vCPUs (Intel Xeon).", "melt, quench and vibrations of the glass with PET-MAD, 6 runs (106 atoms): 2,211 to 2,326 s each on 4 vCPUs (AMD EPYC).", "r²SCAN relaxation of the glass in our DFT code, 6 runs (106 atoms): 157 to 809 s each on 16 vCPUs (AMD EPYC, Intel Xeon).", "levels of the glass in our DFT code, once with HSE06 and twice with dielectric-dependent PBE0, 6 runs (106 atoms): 526 to 819 s each on 16 vCPUs (AMD EPYC, Intel Xeon).", "melt and quench of the insulator on the channel with PET-MAD, 10 runs (283 atoms): 843 to 2,110 s each on 16 vCPUs (AMD EPYC, Intel Xeon).", "r²SCAN relaxation of the stack in our DFT code, 10 runs (373 atoms): 414 to 1,133 s each on 16 vCPUs (AMD EPYC, Intel Xeon)."]}